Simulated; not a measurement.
{"formula": "MgSn3Cl8", "space_group": "C222", "property": "relaxed structure and formation energy", "method": {"name": "r²SCAN+rVV10", "program": "dft"}, "notes": ["A learned potential took the relaxation's first steps, and DFT finished it. No distortion of lower symmetry was looked for, except any that an order of spins or orbitals brings, so the crystal may be unstable against one.", "The values with spin–orbit coupling rest on a further run, with no atom moved. All the others leave it out.", "The hull is built from a list of measured and predicted phases of these elements, in the same method. Most of those were relaxed by a learned potential and then loosely by DFT, which in a few left the potential's cell as it was.", "A label such as Sn1 counts that element's sites, in the structure's order.", "The formation energy is relative to hcp Mg, grey Sn and Cl₂ molecules.", "Our list of phases has no other structure of this formula, so none was compared.", "The gap of a halide in r²SCAN+rVV10 is typically 25 to 35% too narrow, by our tests.", "With spin–orbit coupling a gap in r²SCAN+rVV10 is usually too narrow, so it needn't be nearer the real one than the gap without."], "values": {"formation_energy_eV_per_atom": -1.382, "energy_above_hull_meV_per_atom": 89, "cohesive_energy_eV_per_atom": 3.27, "band_gap_eV": 1.97, "gap_is_direct": false, "least_direct_gap_eV": 1.99, "density_g_per_cm3": 3.08, "volume_Å3_per_atom": 29.81, "magnetic_order": "none", "formation_energy_with_spin_orbit_eV_per_atom": -1.374, "band_gap_with_spin_orbit_eV": 1.84, "least_direct_gap_with_spin_orbit_eV": 1.86, "dimensions_of_bonding": 3, "is_polar": false, "nearest_neighbours_Å": {"Mg–Cl": 2.51, "Sn–Cl": 2.78}, "neighbours": {"Mg": "6 Cl (2 at 2.51 and 4 at 2.53 Å) [MgCl₆ octahedron]", "Sn1": "6 Cl (2 at 2.84 and 4 at 2.86 Å) [SnCl₆ octahedron, angles 77 to 103°]", "Sn2": "6 Cl (2 at 2.78, 2 at 2.83 and 2 at 2.84 Å) [SnCl₆ octahedron, angles 78 to 97°]", "Cl1": "1 Mg at 2.51 Å and 2 Sn at 2.78 Å", "Cl2": "3 Sn (2 at 2.83 and 1 at 2.84 Å)", "Cl3": "1 Mg at 2.53 Å and 2 Sn at 2.84 and 2.86 Å"}, "shortest_distances_of_other_pairs_Å": {"Mg–Sn": 3.97}, "lowest_mixture_of_other_formulas": [{"formula": "SnCl2", "space_group": "Pnma", "share_of_atoms": 0.75, "formation_energy_eV_per_atom": -1.218, "structure_is_from": "the Materials Project"}, {"formula": "MgCl2", "space_group": "R-3m", "share_of_atoms": 0.25, "formation_energy_eV_per_atom": -2.229, "structure_is_from": "the Materials Project"}], "energy_above_that_mixture_meV_per_atom": 89}, "structure": {"cell": {"a": 7.773, "b": 11.45, "c": 8.039}, "sites": [["Mg", "2a", 0, 0, 0], ["Sn", "2d", 0, 0, 0.5], ["Sn", "4k", 0.25, 0.25, 0.2434], ["Cl", "4g", 0, 0.2195, 0], ["Cl", "4h", 0, 0.2483, 0.5], ["Cl", "8l", 0.2302, 0.0026, 0.222]], "relaxed_in": "r²SCAN+rVV10", "before_relaxation": {"source": "a calculated one from the Alexandria database", "space_group": "C222", "cell": {"a": 7.937, "b": 12.11, "c": 8.084}, "sites": [["Mg", "2a", 0, 0, 0], ["Sn", "2d", 0, 0, 0.5], ["Sn", "4k", 0.25, 0.25, 0.2428], ["Cl", "4g", 0, 0.2102, 0], ["Cl", "4h", 0, 0.2369, 0.5], ["Cl", "8l", 0.2272, 0.0129, 0.2226]]}}, "notes_on_the_results": {"notes": ["Through its 6 Cl, Mg shares edges with 6 Sn. Through its 6 Cl, Sn1 shares edges with 2 Mg and 4 Sn. Through its 6 Cl, Sn2 shares edges with 2 Mg and 2 Sn, and corners with 4 Sn (Sn–Cl–Sn 166 to 179°).", "No moments survive from a start with parallel spins.", "The band gap is indirect, from Γ to the zone-boundary point k = (0, 1, 0). The least direct gap lies at Γ. Here k is in the reciprocal axes of the conventional cell."], "on_the_method": {"known_error": "On compounds with a large volume per atom in our tests, it missed measured formation enthalpies by 0.06 eV per atom and volumes by 1.7% on average. Its competing phases and elements may have used any of our builds. Put on one zero, their energies agreed within 0.13 meV per atom in nine of ten, but about one magnetic run in fifty ended in another state."}}, "run_times": {"relaxation_and_ground_state": ["The learned potential PET-MAD, first guess at the structure, which DFT may not use (12 atoms): 14 s on 4 vCPUs (Intel Xeon).", "r²SCAN+rVV10 single point, 3 runs (12 atoms): from 6 s (16 k-points) to 41 s (36 k-points, spin-polarised) on 4 vCPUs (Intel Xeon), summing to 87 s.", "r²SCAN+rVV10 relaxation (12 atoms, 36 k-points, 5 steps): 9 s on 16 vCPUs (Intel Xeon).", "r²SCAN+rVV10 single point with band energies (12 atoms, 36 k-points, bands at 52 k-points): 8 s on 16 vCPUs (Intel Xeon).", "r²SCAN+rVV10 single point with band energies (12 atoms, 36 k-points, bands at 16 k-points): 44 s on 4 vCPUs (Intel Xeon).", "r²SCAN+rVV10+SOC single point with band energies, 2 runs (12 atoms, 16 k-points): 15 s (with a search for the band edges over many further k-points) and 25 s (bands at 10 k-points) on 16 vCPUs (Intel Xeon).", "Together these used 25 vCPU-minutes."]}}